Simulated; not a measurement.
{"material": "amorphous W₇₆La₂₄", "nominal_atomic_percent": {"La": 24.0, "W": 76.0}, "how_its_cells_were_made": "The learned potential PET-MAD-S 1.6 cooled 6 melts of about 100 atoms (starting temperature 2700 to 2900 K) at 21 to 23 K/ps, with its pressure corrected to DFT's, to 45% of their starting temperature, and then to 300 K in a few ps. VASP, in r²SCAN at one k-point, without spin, then relaxed each glass's atoms and volume at 0 K. So fast a quench leaves more disorder than a real glass has, and the composition may really crystallise or unmix.", "caution": "Some of these results are doubtful; see the notes after them.", "cell": "Number 4 of 6. One cell's values scatter about the glass's.", "atoms_in_the_cell": {"La": 24, "W": 76}, "structure": {"method": "A learned potential's quench, relaxed in r²SCAN by VASP.", "cubic_cell_side_angstrom": 12.982, "positions_angstrom": {"La": [[12.92, 12.94, 8.97], [10.9, 11.27, 3.25], [11.65, 12.72, 5.93], [1.78, 11.82, 3.25], [7.03, 10.88, 0.59], [4.17, 3.94, 1.06], [4.52, 0.29, 1.31], [8.09, 4.83, 11.42], [10.95, 2.13, 11.73], [11.85, 1.65, 2.62], [10.16, 10.58, 12.36], [6.76, 0.2, 9.24], [9.85, 7.29, 0.07], [4.99, 2.54, 11.21], [2.94, 11.24, 9.22], [1.38, 1.63, 0.73], [8.0, 0.76, 3.37], [6.18, 7.03, 0.41], [0.49, 11.52, 12.48], [6.56, 8.56, 10.4], [7.51, 3.24, 1.26], [3.22, 9.23, 11.69], [9.52, 11.54, 9.38], [11.42, 9.8, 7.32]], "W": [[3.3, 7.25, 9.16], [7.71, 6.06, 8.46], [10.08, 4.65, 9.15], [7.56, 6.63, 5.59], [11.16, 7.51, 3.36], [9.64, 7.73, 9.72], [12.23, 4.71, 3.76], [11.9, 6.82, 8.93], [5.71, 7.47, 7.66], [12.01, 4.13, 0.72], [5.38, 5.37, 9.46], [9.99, 4.32, 2.49], [3.44, 2.69, 6.01], [1.22, 6.88, 3.43], [12.04, 9.29, 1.75], [2.67, 4.4, 9.89], [11.88, 4.72, 6.83], [10.08, 5.68, 4.89], [1.12, 8.61, 8.58], [12.67, 6.49, 1.29], [6.27, 9.45, 5.54], [9.17, 8.58, 5.09], [6.55, 12.37, 5.77], [3.88, 6.04, 11.47], [8.68, 11.29, 6.42], [3.52, 5.31, 7.19], [0.05, 8.44, 12.56], [8.92, 4.08, 6.82], [3.94, 11.27, 5.77], [3.44, 9.18, 4.17], [12.41, 7.06, 5.89], [1.54, 10.44, 6.33], [12.12, 9.12, 10.29], [9.89, 6.83, 7.22], [11.66, 5.7, 11.4], [1.14, 5.94, 8.01], [0.27, 2.32, 5.62], [5.4, 2.87, 3.85], [5.36, 11.23, 3.35], [1.05, 6.71, 10.77], [3.86, 6.94, 2.64], [1.45, 3.11, 7.81], [1.26, 2.34, 10.79], [4.3, 9.5, 1.72], [1.75, 8.93, 1.67], [6.42, 2.11, 6.22], [6.43, 8.38, 3.2], [2.09, 0.3, 6.34], [8.85, 1.2, 6.73], [2.45, 2.32, 3.69], [7.19, 3.36, 8.71], [3.56, 4.88, 4.27], [1.21, 4.48, 12.31], [2.15, 7.44, 5.97], [2.8, 1.28, 9.05], [10.46, 2.81, 5.04], [9.32, 2.05, 9.18], [8.09, 8.87, 7.65], [4.81, 7.12, 5.25], [7.96, 10.62, 3.88], [11.38, 2.39, 7.66], [4.58, 2.97, 8.29], [1.27, 4.78, 5.46], [9.17, 9.02, 2.23], [5.97, 10.63, 7.77], [3.8, 9.08, 7.19], [4.46, 0.57, 4.49], [7.98, 3.85, 4.36], [5.86, 4.7, 6.25], [0.37, 9.09, 4.41], [4.49, 0.32, 7.35], [2.26, 6.69, 0.45], [6.04, 5.45, 3.37], [1.45, 4.45, 2.36], [12.73, 4.14, 9.66], [8.41, 6.47, 2.9]]}}, "density": {"method": "The volume that VASP's r²SCAN gave after the learned potential's quench.", "known_error": "Against 31 measured amorphous metals it was 3% high on average, and its root-mean-square error in a change was 9%.", "g_per_cm3": 13.1}, "resistivity": {"method": "Calculated by the Kubo–Greenwood formula, in r²SCAN without spin, by our plane-wave PAW DFT code, at 500 eV on a shifted 3×3×3 mesh. The formula's delta function is broadened to a half-width of 0.1 eV at 1/e of its height. The conductivity is averaged over the axes. The structure is VASP's relaxed one, with no thermal motion, so the temperature enters only by the Fermi function. Spin–orbit coupling, localisation beyond the cell, and a real sample's impurities, voids and surfaces are left out.", "known_error": "It narrowly missed our bar on 93 measured amorphous metals with under 40% of Mn, Fe and Co. It was about 10% low on average, and the root-mean-square error of the logarithm was 26% (32% among films), against 53% for one constant. By a split made afterwards, the 71 that are based on transition metals give 21% against 28%, with 83% of clearly different pairs in the right order, where our bar is 85%. All ten that measure over 300 µΩ cm came out at 0.4 to 0.7 of that. Only one of the 93 held nitrogen, and none was a boride or phosphide of an early transition metal.", "cautions": ["Some of these results are doubtful; see the notes after them."], "at_300_k_microohm_cm": 152.0, "at_other_broadenings_microohm_cm": {"0.05 eV": 159.0, "0.2 eV": 148.0, "0.4 eV": 144.0}, "notes_on_the_results": {"cautions": ["In this cell, the program found no broadening at which the conductivity is level at 300 K.", "Among the checked alloys that were calculated at 100 to 200 µΩ cm, one constant did as well as this method (22%), so a small difference from another such alloy may not be real."]}}, "density_of_states": {"method": "Our sums over the same levels, in r²SCAN without spin, by our plane-wave PAW DFT code, each broadened by exp(−x²/s²) with s = 0.15 eV, and counting both spins.", "known_error": "It wasn't checked against measurements. A measured Sommerfeld coefficient is larger than the bare one, by the electrons' coupling to vibrations and spins.", "at_the_fermi_level_per_ev_and_atom": 0.86}, "notes_on_the_results": {"caution": ["Some or all of this alloy's cells have partly unmixed, into domains about as wide as a cell. So the values can depend on the cell's size, and needn't be a uniform glass's."]}, "run_times": ["r²SCAN ground state and Kubo–Greenwood sums in our DFT code (100 atoms): 576 s on 16 vCPUs (AMD EPYC)."]}